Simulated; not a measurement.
{"formula": "Cs6Te2Se", "space_group": "Immm", "property": "relaxed structure and formation energy", "method": {"name": "r²SCAN+rVV10", "program": "dft"}, "notes": ["A learned potential took the relaxation's first steps, and DFT finished it. No distortion of lower symmetry was looked for, except any that an order of spins or orbitals brings, so the crystal may be unstable against one.", "The values with spin–orbit coupling rest on a further run, with no atom moved. All the others leave it out.", "The hull is built from a list of measured and predicted phases of these elements, in the same method. Most of those were relaxed by a learned potential and then loosely by DFT, which in a few left the potential's cell as it was.", "A label such as Cs1 counts that element's sites, in the structure's order.", "The formation energy is relative to bcc Cs, trigonal Te and trigonal Se.", "Our list of phases has no other structure of this formula, so none was compared.", "The gap in r²SCAN+rVV10 is typically 20 to 30% too narrow, by our tests.", "With spin–orbit coupling a gap in r²SCAN+rVV10 is usually too narrow, so it needn't be nearer the real one than the gap without."], "values": {"formation_energy_eV_per_atom": -1.254, "energy_above_hull_meV_per_atom": 23, "cohesive_energy_eV_per_atom": 2.63, "band_gap_eV": 2.07, "gap_is_direct": false, "least_direct_gap_eV": 2.18, "density_g_per_cm3": 3.82, "volume_Å3_per_atom": 54.64, "magnetic_order": "none", "formation_energy_with_spin_orbit_eV_per_atom": -1.253, "band_gap_with_spin_orbit_eV": 1.94, "least_direct_gap_with_spin_orbit_eV": 2.06, "dimensions_of_bonding": 3, "is_polar": false, "nearest_neighbours_Å": {"Cs–Se": 3.64, "Cs–Te": 3.81}, "neighbours": {"Cs1": "2 Se at 3.68 Å and 2 Te at 3.81 Å [CsSe₂Te₂ tetrahedron, angles 105 to 113°]", "Cs2": "1 Se at 3.64 Å and 3 Te (2 at 3.81 and 1 at 3.83 Å) [CsSeTe₃ tetrahedron]", "Te": "8 Cs (6 at 3.81 and 2 at 3.83 Å) [TeCs₈ cube]", "Se": "8 Cs (4 at 3.64 and 4 at 3.68 Å) [SeCs₈ cube]"}, "lowest_mixture_of_other_formulas": [{"formula": "Cs2Te", "space_group": "Pnma", "share_of_atoms": 0.667, "formation_energy_eV_per_atom": -1.257, "structure_is_from": "the Materials Project"}, {"formula": "Cs2Se", "space_group": "Pnma", "share_of_atoms": 0.333, "formation_energy_eV_per_atom": -1.319, "structure_is_from": "the Materials Project"}], "energy_above_that_mixture_meV_per_atom": 23}, "structure": {"cell": {"a": 6.133, "b": 8.719, "c": 18.391}, "sites": [["Cs", "4g", 0, 0.2657, 0], ["Cs", "8l", 0, 0.2417, 0.3389], ["Te", "4i", 0, 0, 0.1648], ["Se", "2c", 0.5, 0.5, 0]], "relaxed_in": "r²SCAN+rVV10", "before_relaxation": {"source": "a calculated one from the Alexandria database", "space_group": "Immm", "cell": {"a": 6.24, "b": 8.837, "c": 18.684}, "sites": [["Cs", "4g", 0, 0.2628, 0], ["Cs", "8l", 0, 0.2437, 0.3382], ["Te", "4i", 0, 0, 0.1652], ["Se", "2c", 0.5, 0.5, 0]]}}, "notes_on_the_results": {"notes": ["The relaxed crystal is itself among the listed phases, one from Alexandria.", "No moments survive from a start with parallel spins.", "The band gap is indirect, from the zone-boundary point k = (0, 0, 1) to Γ. The least direct gap lies at Γ. Here k is in the reciprocal axes of the conventional cell."], "on_the_method": {"known_error": "On compounds with a large volume per atom in our tests, it missed measured formation enthalpies by 0.06 eV per atom and volumes by 1.7% on average. Its competing phases and elements may have used any of our builds. Put on one zero, their energies agreed within 0.13 meV per atom in nine of ten, but about one magnetic run in fifty ended in another state."}}, "run_times": {"relaxation_and_ground_state": ["The learned potential PET-MAD, first guess at the structure, which DFT may not use (9 atoms): 9 s on 4 vCPUs (AMD EPYC).", "r²SCAN+rVV10 single point, 2 runs (9 atoms): 10 s (16 k-points) and 17 s (24 k-points, spin-polarised) on 4 vCPUs (Intel Xeon).", "r²SCAN+rVV10 relaxation (9 atoms, 24 k-points, 6 steps): 33 s on 4 vCPUs (Intel Xeon).", "r²SCAN+rVV10 relaxation (9 atoms, 72 k-points, 2 steps): 8 s on 16 vCPUs (AMD EPYC).", "r²SCAN+rVV10 single point with band energies (9 atoms, 24 k-points, bands at 46 k-points): 10 s on 16 vCPUs (Intel Xeon).", "r²SCAN+rVV10 single point with band energies (9 atoms, 24 k-points, bands at 30 k-points): 21 s on 4 vCPUs (Intel Xeon).", "r²SCAN+rVV10+SOC single point with band energies, 2 runs (9 atoms, 16 k-points): 8 s (bands at 9 k-points) and 15 s (with a search for the band edges over many further k-points) on 16 vCPUs.", "Together these used 17 vCPU-minutes."]}}